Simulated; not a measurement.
{"property": "binding energies and charge levels of a defect pair", "host": "wurtzite GaN", "formula": "GaN", "space_group": "P6_3mc", "defect": "Mg on a site of Ga next to an interstitial Li", "symbol": "Mg_Ga–Li_i", "method": "The defects' values and the gaps are calculated by DFT, and not measured. The main ones are the hybrid HSE06's, with r²SCAN's beside them where those were obtained. The program is the DFT code, a plane-wave PAW code, at 420 eV, with one mean-value k-point in each supercell. In every functional the cell is held at r²SCAN's lattice, and the host's sites and the distances between them are r²SCAN's. At each charge r²SCAN relaxed many starts in the small cell (sites, bonds made or broken, spins and random moves), and the best of those in the main cell. HSE06 then relaxed the best few at the charges that might be stable, with further starts where a carrier might settle on one atom. Charged cells have Kumagai and Oba's correction (Phys. Rev. B 89, 195205), by our own code, with the static permittivity. Band edges are the perfect crystal's in the same functional, a hybrid's from a coarse mesh plus r²SCAN's change to a fine one, and they aren't shifted to the measured gap. As a check of the size, r²SCAN's lowest structures were relaxed again in the large cell. There is no spin–orbit coupling, dispersion term or vibrational energy. Each run's spin is collinear and fixed. Open shells with no net spin were tried only on dangling bonds in a covalent crystal, or where some moments had turned over by themselves. Holes on separate anions were mostly tried only with parallel spins, so their net spin is undecided.", "known_error": "Against 60 measured levels of pairs, most of them in Si and none a deep one in an oxide, this method's HSE06 missed by 0.09 eV on average and by at most 0.42, so close levels or spins may be in the wrong order, and 14 of the 60 came out metastable or at or beyond a band's edge. Against 18 measured binding energies HSE06 missed by 0.21 eV on average and by at most 0.74, nearly always binding too strongly. Other functionals' values weren't checked against measurements. Levels in wide-gap oxides and nitrides are probably less sure, since they move with the share of exact exchange. The large cell moved about 95% of r²SCAN's levels and bindings by 0.09 eV or less, though it tends to move a layered host's further. Searching 61 defects again, with three times the random moves, found a lower state in HSE06 for 5 of them, by 0.2 to 0.5 eV, and at 7 of 183 stable charges.", "definitions": "The two parts are nearest neighbours of their kinds of site, and an interstitial lies beside its partner or on an atom beside it. A binding energy is the separate parts' energy less the pair's, so it's positive where they attract. At a fixed charge the parts share it in the cheapest way that their counted states allow, which may leave a hole (h⁺) or an electron (e⁻) to the crystal. At a given Fermi level each has its own stable charge, and electrons come and go at that level. A neutral defect is the lowest of its neutral state and its charged ones with their carriers given to the crystal, at the band's edge or self-trapped. Each charge has the lowest sites, shape and spin that were found for it, so a level may join states on unlike sites. Levels are thermodynamic. Stable charges, structures and unlabelled values are HSE06's. A level at or just beyond an edge is of a localised state, and may lie inside the real gap, above all where HSE06's is too narrow. Another functional's values are for the same charges, from its own valence band, and may lie outside its own gap. They're left out where no such state was obtained in it, or its lowest isn't counted. A state isn't counted if a carrier has over 30% of its weight spread on the far half of the atoms, so shallow, hydrogen-like levels are missing, and such a donor or acceptor shows as charged across the gap. Nor is one in which the host breaks down at an extreme charge, by joining its anions with more holes than the parts bring or by further atoms leaving their sites, though most that have a milder charge's shape do count, as do most pairs with v_O at +2. Such states weren't searched in full. A state's energy is its cell's less the perfect cell's, with its electrons exchanged at the valence band's top and no reservoir for its atoms. Its nearest atoms are in Å from its middle. An atom's moment is the spin in its share of the cell, which can be a neighbour's dangling bond's. A small v is a vacancy.", "notes_with_values_in_HSE06_unless_they_name_another_method": [], "band_gap_eV": {"HSE06": 3.2, "r2SCAN": 2.35}, "binding_energies": {"at_fixed_charge": [{"reaction": "Mg_Ga(-1) + Li_i(+1) → Mg_Ga–Li_i(0)", "binding_eV": {"HSE06": 0.6, "r2SCAN": 0.59, "r2SCAN_in_the_large_cell": 0.58}}], "by_fermi_level_in_HSE06": [{"fermi_level": "the valence band's top", "reaction": "Mg_Ga(0) + Li_i(+1) + e⁻ → Mg_Ga–Li_i(0)", "binding_eV": {"HSE06": 0.47}}, {"fermi_level": "mid-gap", "reaction": "Mg_Ga(-1) + Li_i(+1) → Mg_Ga–Li_i(0)", "binding_eV": {"HSE06": 0.6}}, {"fermi_level": "the conduction band's bottom", "reaction": "Mg_Ga(-1) + Li_i(+1) → Mg_Ga–Li_i(0)", "binding_eV": {"HSE06": 0.6}}], "between_neutral_defects_in_HSE06": {"binding_eV": {"HSE06": 3.67}, "with_their_carriers_in_the_crystal": ["Li_i(+1)"]}}, "stable_charges_in_HSE06": [0], "charge_transition_levels": [], "parts_alone": {"Mg_Ga": {"stable_charges_in_HSE06": [0, -1], "charge_transition_levels": [{"transition": "(0/-1)", "above_valence_band_eV": {"HSE06": 0.13}, "below_conduction_band_in_HSE06_eV": 3.07}]}, "Li_i": {"stable_charges_in_HSE06": [1], "charge_transition_levels": []}}, "states": [{"method": "HSE06", "charge": 1, "stable_for_fermi_levels_eV": null, "net_spin_μB": 1, "structure": "One Mg lies between the sites, with 3 N at 1.93 to 2.05 Å, 1 Li at 2.22 Å and 4 Ga at 2.53 to 2.67 Å. One Li lies between the sites, with 4 N at 1.96 to 2.04 Å, 1 Mg at 2.22 Å and 3 Ga at 2.36 to 2.47 Å. A 4-fold site of Ga is empty, 1.28 Å from the Mg and 1.19 Å from the Li. Those two atoms are 2.22 Å apart. Its largest moments, in μB, are 0.76 on N.", "energy_eV": {"HSE06": 1655.889}, "of_which_Kumagai_Oba_correction_eV": 0.155}, {"method": "HSE06", "charge": 0, "stable_for_fermi_levels_eV": [0.0, 3.2], "net_spin_μB": 0, "structure": "One Li lies between the sites, with 3 N at 1.94 to 2.00 Å, 1 Mg at 2.29 Å and 5 Ga at 2.32 to 2.46 Å. One Mg lies on a 4-fold site of Ga, with 4 N at 1.96 to 2.12 Å and 1 Li at 2.29 Å. Those two atoms are 2.29 Å apart.", "energy_eV": {"HSE06": 1654.785}, "of_which_Kumagai_Oba_correction_eV": 0, "nearest_atoms": ["Li 0.83 -0.48 0.63", "Mg -0.83 0.48 -0.63", "N -0.67 0.39 1.49", "N -2.45 1.42 -1.21", "N 0.88 -2.31 1.42", "N 2.44 0.39 1.42", "N -0.68 -1.49 -1.14", "N 0.96 1.34 -1.14", "Ga 0.88 -2.46 -0.59", "Ga 2.57 0.47 -0.59", "Ga -0.77 -1.44 2.14", "Ga 0.87 1.39 2.14", "Ga 2.52 -1.46 2.13", "N 2.47 -1.43 -1.13"], "next_state_found": {"method": "HSE06", "higher_by_eV": {"HSE06": 0.05}, "net_spin_μB": 0, "structure": "One Li lies between the sites, with 3 N at 1.92 to 1.95 Å, 5 Ga at 2.33 to 2.37 Å and 1 Mg at 2.36 Å. One Mg lies on a 4-fold site of Ga, with 4 N at 2.00 to 2.09 Å and 1 Li at 2.36 Å. Those two atoms are 2.36 Å apart."}}], "search": {"charges_tried": [-2, -1, 0, 1, 2], "r2SCAN_relaxations_in_the_small_cell": 299, "r2SCAN_relaxations_in_the_main_cell": 21, "HSE06_relaxations": 6}, "host_crystal": {"lattice": "relaxed in r²SCAN", "primitive_cell_Å": ["3.1830 0.0000 0.0000", "-1.5915 2.7566 0.0000", "0.0000 0.0000 5.1833"], "atoms_Å": ["Ga 0.0000 1.8377 0.0001", "Ga 1.5915 0.9189 2.5917", "N 0.0000 1.8377 1.9530", "N 1.5915 0.9189 4.5447"], "static_permittivity_in_r2SCAN_xx_yy_zz": [9.6, 9.6, 10.6], "supercells": {"small": {"atoms": 72, "nearest_image_Å": 9.9}, "main": {"atoms": 156, "nearest_image_Å": 12.6, "matrix": [[3, -1, 1], [-2, -3, 2], [1, -2, -2]], "k_point": [0.23, 0.27, 0.25]}, "large": {"atoms": 312, "nearest_image_Å": 16.4}}}, "run_times": ["search of many r²SCAN relaxations, four at a time, in the small cell, 9 runs (72 to 73 atoms): 765 to 1,475 s each on 16 vCPUs (AMD EPYC).", "r²SCAN relaxation, in the main cell, 22 runs: 49 to 284 s each on 8 vCPUs (AMD EPYC, Intel Xeon).", "HSE06 band edges, in the primitive cell (4 atoms): 11 s on 32 vCPUs (AMD EPYC).", "r²SCAN band edges, in the primitive cell, 2 runs (4 atoms): 6 to 9 s each on 32 vCPUs (AMD EPYC).", "HSE06 relaxation, in the main cell, 7 runs: 6 to 20 s each on one H100.", "r²SCAN relaxation, in the large cell: 58 s on 32 vCPUs (AMD EPYC).", "r²SCAN relaxation, in the large cell: 6 s on one H100."]}